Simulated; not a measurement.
{"formula": "LiZrNiGa", "space_group": "F-43m", "property": "relaxed structure and formation energy", "method": {"name": "r²SCAN", "program": "dft", "known_error": "On alloys and other crystals with few anions or none in our tests, it missed measured formation enthalpies by 0.05 eV per atom and volumes by 1.5% on average. Its competing phases and elements may have used any of our builds. Put on one zero, their energies agreed within 0.13 meV per atom in nine of ten, but about one magnetic run in fifty ended in another state."}, "notes": ["A learned potential took the relaxation's first steps, and DFT finished it. No distortion of lower symmetry was looked for, except any that an order of spins or orbitals brings, so the crystal may be unstable against one.", "The hull is built from a list of measured and predicted phases of these elements, in the same method. Most of those were relaxed by a learned potential and then loosely by DFT, which in a few left the potential's cell as it was.", "In our tests the cohesive energies of 22 transition metals missed by 0.4 eV per atom on average, and a compound carries its elements' errors in proportion.", "Our list of phases has no other structure of this formula, so none was compared.", "In an intermetallic compound, boride, carbide or silicide of a transition metal, the gap in r²SCAN can be too wide as well as too narrow."], "values": {"formation_energy_eV_per_atom": -0.548, "energy_above_hull_meV_per_atom": 0, "cohesive_energy_eV_per_atom": 4.24, "band_gap_eV": 1.02, "gap_is_direct": false, "least_direct_gap_eV": 1.33, "density_g_per_cm3": 6.71, "volume_Å3_per_atom": 14.03, "magnetic_order": "none", "dimensions_of_bonding": 3, "is_polar": false, "nearest_neighbours_Å": {"Li–Ga": 2.63, "Li–Zr": 2.63, "Zr–Ni": 2.63}, "neighbours": {"Li": "4 Zr at 2.63 Å, 4 Ga at 2.63 Å and 6 Ni at 3.04 Å", "Zr": "4 Ni at 2.63 Å, 4 Li at 2.63 Å and 6 Ga at 3.04 Å", "Ni": "4 Zr at 2.63 Å, 4 Ga at 2.63 Å and 6 Li at 3.04 Å", "Ga": "4 Li at 2.63 Å, 4 Ni at 2.63 Å and 6 Zr at 3.04 Å"}, "lowest_mixture_of_other_formulas": [{"formula": "ZrNiGa", "space_group": "P-62m", "share_of_atoms": 0.75, "formation_energy_eV_per_atom": -0.691, "structure_is_from": "the Materials Project"}, {"formula": "Li", "share_of_atoms": 0.25}], "energy_above_that_mixture_meV_per_atom": -30}, "structure": {"cell": {"a": 6.077}, "sites": [["Li", "4a", 0, 0, 0], ["Zr", "4c", 0.25, 0.25, 0.25], ["Ni", "4b", 0.5, 0.5, 0.5], ["Ga", "4d", 0.75, 0.75, 0.75]], "relaxed_in": "r²SCAN", "before_relaxation": {"source": "a calculated one from the Alexandria database", "space_group": "F-43m", "cell": {"a": 6.132}, "sites": [["Li", "4a", 0, 0, 0], ["Zr", "4c", 0.25, 0.25, 0.25], ["Ni", "4b", 0.5, 0.5, 0.5], ["Ga", "4d", 0.75, 0.75, 0.75]]}}, "notes_on_the_results": {"notes": ["The formation energy is relative to bcc Li, ω-Zr (lower in r²SCAN than its usual form), ferromagnetic fcc Ni and α-Ga.", "The relaxed crystal is itself among the listed phases, one from Alexandria.", "No moments survive from a start with parallel spins.", "The band gap is indirect, from a point near k = (0.33, 0.33, 0) to a point near k = (0.83, 0, 0). The least direct gap lies at X. Here k is in the reciprocal axes of the conventional cell."]}, "run_times": {"relaxation_and_ground_state": ["The learned potential PET-OMat, first guess at the structure, which DFT may not use (4 atoms): 10 s on 4 vCPUs (AMD EPYC).", "r²SCAN single point, 2 runs (4 atoms): 5 s (9×9×9 k-mesh) and 9 s (6×6×6 k-mesh, spin-polarised) on 4 vCPUs (Intel Xeon).", "r²SCAN relaxation (4 atoms, 6×6×6 k-mesh, 4 steps): 9 s on 4 vCPUs (Intel Xeon).", "r²SCAN single point with band energies, 2 runs (4 atoms, 6×6×6 k-mesh): 5 s (bands at 47 k-points) and 7 s (bands at 25 k-points) on 4 vCPUs (Intel Xeon).", "Together these used 3.0 vCPU-minutes."]}}